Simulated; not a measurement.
{"formula": "HgCdS2", "space_group": "Pmn2_1", "property": "Seebeck coefficient against doping and temperature", "of": {"carriers": "electrons"}, "method": {"name": "Boltzmann equation at a constant relaxation time, on HSE06's bands with spin–orbit coupling, as our own script fitted them to its levels and r²SCAN's", "program": "The DFT code and BoltzTraP2 26.3.1", "known_error": "In our tests on 16 doped crystals with gaps under 1 eV in r²SCAN, it missed 66 measured coefficients by 20 μV/K in the median, and nine in ten by under 70."}, "notes": ["BoltzTraP2 interpolated the bands from 145 k-points that symmetry leaves distinct, and misses further points near the edges by about 1 meV.", "Each mass is that of one parabolic band with as many electrons and the same conductivity or Seebeck coefficient.", "The values without an axis are for grains of all orientations side by side.", "While one sign of carrier conducts, the coefficient depends on how the relaxation time changes with energy, and not on its length. The second set of values has scattering in proportion to the density of states, which in doped crystals missed measurements by more, nearly always falling short, and sometimes had the wrong sign.", "The highest power factor is sought among the dopings of 10¹⁷ to 10²¹ per cm³ that give the coefficient the carriers' own sign, and leave the Fermi level within 0.5 eV of the gap.", "Doping only moves the Fermi level in the static crystal's bands, which is crude at 10²¹ per cm³. Phonon drag and polarons are left out, and whether the crystal can be so doped or so heated isn't calculated.", "The remaining notes are on the crystal's structure and ground state.", "Without spin–orbit coupling, a narrow gap in r²SCAN+rVV10 of a compound of Sb, Te, Hg or Tl can be too wide as well as too narrow."], "caution": "Some of these results are doubtful; see the notes after them.", "values": {"net_doping_per_cm3": [1e+18, 1e+19, 1e+20, 1e+21], "seebeck_coefficient_microvolt_per_K": {"300 K": [-229, -80, -22, null], "600 K": [-320, -144, -45, null], "900 K": [-377, -192, -67, null]}, "seebeck_coefficient_with_scattering_by_density_of_states_microvolt_per_K": {"300 K": [-179, -46, -5, null], "600 K": [-262, -93, -11, null], "900 K": [-314, -132, -20, null]}, "seebeck_coefficient_by_axis_microvolt_per_K": {"a": {"300 K": [-229, -80, -22, null], "600 K": [-319, -143, -45, null], "900 K": [-376, -191, -67, null]}, "b": {"300 K": [-229, -80, -22, null], "600 K": [-319, -143, -45, null], "900 K": [-376, -191, -67, null]}, "c": {"300 K": [-229, -80, -22, null], "600 K": [-320, -144, -45, null], "900 K": [-377, -192, -67, null]}}, "conductivity_over_relaxation_time_1e18_per_ohm_m_s": {"300 K": [0.21, 1.9, 13, null], "600 K": [0.2, 1.8, 13, null], "900 K": [0.18, 1.7, 13, null]}, "conductivity_over_relaxation_time_by_axis_1e18_per_ohm_m_s": {"a": {"300 K": [0.22, 2.0, 13, null], "600 K": [0.2, 1.8, 13, null], "900 K": [0.18, 1.7, 13, null]}, "b": {"300 K": [0.21, 1.9, 12, null], "600 K": [0.19, 1.8, 12, null], "900 K": [0.17, 1.6, 12, null]}, "c": {"300 K": [0.22, 2.0, 14, null], "600 K": [0.2, 1.9, 13, null], "900 K": [0.19, 1.8, 13, null]}}, "undoped_seebeck_coefficient_microvolt_per_K": {"900 K": -528}, "undoped_seebeck_coefficient_with_scattering_by_density_of_states_microvolt_per_K": {"900 K": -683}, "undoped_seebeck_coefficient_by_axis_microvolt_per_K": {"a": {"900 K": -496}, "b": {"900 K": -550}, "c": {"900 K": -541}}, "undoped_conductivity_over_relaxation_time_1e18_per_ohm_m_s": {"900 K": 0.0026}, "undoped_conductivity_over_relaxation_time_by_axis_1e18_per_ohm_m_s": {"a": {"900 K": 0.0027}, "b": {"900 K": 0.0025}, "c": {"900 K": 0.0027}}, "undoped_carriers_of_each_sign_per_cm3": {"900 K": 1.3e+16}, "fermi_level_above_the_conduction_band_bottom_eV": {"300 K": [0.0, 0.12, 0.47, null], "600 K": [-0.06, 0.1, 0.47, null], "900 K": [-0.14, 0.07, 0.45, null]}, "conductivity_mass_in_electron_masses": {"300 K": [0.13, 0.15, 0.22, null], "600 K": [0.14, 0.15, 0.22, null], "900 K": [0.16, 0.16, 0.22, null]}, "seebeck_mass_in_electron_masses": {"300 K": [0.12, 0.13, 0.16, null], "600 K": [0.13, 0.13, 0.16, null], "900 K": [0.13, 0.14, 0.16, null]}, "highest_power_factor_over_relaxation_time_1e10_W_per_m_K2_s": {"300 K": 1.4, "600 K": 3.8, "900 K": 6.8}, "doping_at_that_power_factor_per_cm3": {"300 K": 4e+18, "600 K": 1e+19, "900 K": 2e+19}, "seebeck_coefficient_at_that_power_factor_microvolt_per_K": {"300 K": -135, "600 K": -134, "900 K": -135}, "gap_of_these_bands_eV": 1.25}, "structure": {"cell": {"a": 4.162, "b": 7.18, "c": 6.78}, "sites": [["Hg", "2a", 0, 0.0849, 0], ["Cd", "2a", 0, 0.4174, 0.4981], ["S", "2a", 0, 0.0846, 0.6222], ["S", "2a", 0, 0.4207, 0.1242]], "relaxed_in": "r²SCAN+rVV10", "starting_structure": "a calculated one from the Alexandria database"}, "ground_state": {"method": "r²SCAN+rVV10", "program": "dft", "energy_above_hull_meV_per_atom": 25, "magnetic_order": "none"}, "notes_on_the_results": {"notes": ["The bands are r²SCAN's, corrected by a fit to HSE06's own levels at 40 k-points. Near the edges the fit misses a point that is left out of it by about 4 meV, on average.", "The bands have a gap of 1.25 eV, against a gap of 0.65 eV in r²SCAN with spin–orbit coupling.", "Within 0.3 eV of their bottom, the conduction bands have minima at Γ (one valley).", "The undoped values hang on the gap, and the coefficient above all on the assumption that electrons and holes have the same relaxation time. At 900 K they hold only for a perfect crystal, since a real one's defects can outnumber so few carriers. At 300 and 600 K the gap is too wide for the sums to give them.", "A null Seebeck coefficient at one doping is where the Fermi level would lie over 0.5 eV beyond the gap, which wasn't calculated."]}, "run_times": {"this_property": ["r²SCAN single point, 2 runs (8 atoms): 9 s (54 k-points) and 19 s (180 k-points) on 4 vCPUs (AMD EPYC).", "r²SCAN single point with band energies (8 atoms, 128 k-points, bands at 142 k-points): 17 s on 16 vCPUs (AMD EPYC).", "r²SCAN single point with band energies (8 atoms, 128 k-points, bands at 4 k-points): 17 s on 4 vCPUs (AMD EPYC).", "r²SCAN+SOC single point with band energies, 5 runs (8 atoms, 90 k-points): from 15 s (bands at 10 k-points) to 27 s (bands at 59 k-points) on 16 vCPUs (AMD EPYC), summing to 1.8 min.", "Gaussian-process model of a hybrid's correction to the bands, 3 runs: 1 to 2 s each on 4 vCPUs (AMD EPYC), summing to 4 s.", "HSE06+SOC single point with band energies, 2 runs (8 atoms, 24 k-points, light settings): 2.6 min (bands at 12 k-points) and 4.2 min (bands at 18 k-points) on 16 vCPUs (AMD EPYC).", "BoltzTraP2, band interpolation and Boltzmann transport (8 atoms, 14 bands, 145 irreducible k-points): 12 s on 4 vCPUs (AMD EPYC).", "BoltzTraP2, band interpolation and search for valleys (8 atoms, 14 bands, 145 irreducible k-points): 11 s on 4 vCPUs (AMD EPYC).", "Together these used 2.4 vCPU-hours."]}}